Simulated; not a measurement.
{"formula": "Ca2HfSnO6", "space_group": "P2_1/c", "property": "orbital make-up of the electronic states", "method": {"name": "r²SCAN, with Löwdin's projections of the states", "program": "our DFT code", "known_error": "In our tests on 61 crystals, our DFT code and VASP agreed within 0.05 eV on a centre and 1 point on a share nine times in ten, but another choice of orbitals often changes a share by 10 to 60% of itself, and typically moves a centre by 0.1 eV, or by 0.3 for an early metal's d and 0.7 for a metal's p."}, "notes": ["Our DFT code projects the states on free atoms' orbitals, made orthogonal by Löwdin's method, and our own script averages over energy, so counts and shares are approximate.", "A shell's centre is the mean energy of the middle 80% of its filled states, over all its element's atoms, and its marks are the means around their 10% and 90% points. Its count includes its share of the bonds, so a formally empty shell has one too.", "What a shell has below the lowest energy that is counted, as in the 2s bands of N, O and F, is left out, so its count can be short.", "Energies are from the valence-band top, and states are counted down to −12 eV, or −17 for Sn 5s. A shell may have gaps between its marks, so its centre is a mean and needn't be a level. Weight in a distant band can pull a mark far out, and the centre too.", "The shares of the highest filled and the lowest empty state are means over any states that are degenerate with them. Those within 0.3 eV can differ, since a flatter band nearby can outweigh that state.", "The rest of the states lies in shells that aren't named, such as most elements' outer s, or in no orbital, as between the atoms. Most metals' empty p shells aren't projected on, so their neighbours' counts and shares take in part of that weight.", "The empty d shell of Ca is projected on for the shares, and not for the counts.", "The d shell of Ca is wide enough to take in part of the neighbours' states, so its weight in the filled states can be too high.", "These states are calculated without spin–orbit coupling, which would split Hf 5d and Sn 5p.", "The remaining notes are on the crystal's structure and ground state.", "The gap in r²SCAN is typically 20 to 30% too narrow, by our tests."], "structure": {"cell": {"a": 5.535, "b": 5.707, "c": 9.663, "beta": 124.79}, "sites": [["Ca", "4e", 0.2644, 0.051, 0.751], ["Hf", "2a", 0, 0, 0], ["Sn", "2d", 0.5, 0, 0.5], ["O", "4e", 0.1489, 0.0371, 0.2511], ["O", "4e", 0.2548, 0.7017, 0.0545], ["O", "4e", 0.3551, 0.2023, 0.053]], "relaxed_in": "r²SCAN", "starting_structure": "a calculated one from the Alexandria database"}, "values": {"filled_shells": {"Hf 5d": {"electrons_per_atom": 1.8, "centre_eV": -2.53, "lower_mark_eV": -4.1, "upper_mark_eV": -1.2}, "Sn 5s": {"electrons_per_atom": 0.6, "centre_eV": -5.86, "lower_mark_eV": -7.5, "upper_mark_eV": -5.1}, "Sn 5p": {"electrons_per_atom": 0.9, "centre_eV": -3.39, "lower_mark_eV": -4.0, "upper_mark_eV": -1.9}, "O 2p": {"electrons_per_atom": 5.1, "centre_eV": -1.48, "lower_mark_eV": -3.8, "upper_mark_eV": -0.2}}, "shares_within_0.3_eV_of_the_valence_band_top_percent": {"O 2p": 95, "Ca 3d": 2, "the rest": 2}, "shares_within_0.3_eV_of_the_conduction_band_bottom_percent": {"Sn 5s": 33, "Hf 5d": 32, "O 2p": 14, "Ca 3d": 3, "the rest": 19}, "shares_of_the_highest_filled_state_percent": {"O 2p": 95, "Ca 3d": 2, "the rest": 3}, "shares_of_the_lowest_empty_state_percent": {"Hf 5d": 38, "Sn 5s": 36, "O 2p": 11, "Ca 3d": 3, "the rest": 12}}, "ground_state": {"method": "r²SCAN", "program": "our DFT code", "energy_above_hull_meV_per_atom": 0, "magnetic_order": "none"}, "run_times": {"this_property": ["Our DFT code, r²SCAN single point with density of states, 2 runs (20 atoms, 100 k-points, 700-point k-mesh for the density of states): 43 to 57 s each on 16 vCPUs (AMD EPYC).", "Of these, the runs added for the analysis of the shells (methods run: r²SCAN) used 11 vCPU-minutes.", "Of these, the runs added for the analysis of the band edges (methods run: r²SCAN) used 15 vCPU-minutes.", "A calculation may also rest on runs that weren't added for it."]}}